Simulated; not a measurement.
{"formula": "Cu8Fe2O5(PO4)4", "space_group": "C2/m", "property": "Bader charges", "method": {"name": "r²SCAN+U (U = 3 eV on Cu and 2.5 eV on Fe), with Bader's analysis of the density", "program": "our DFT code", "known_error": "In our tests on over 100 crystals, our DFT code's and VASP's mean charges of an element differed by 0.01 e in the median, and by about 0.3 e at most, in perchlorates, where our DFT code's match a calculation with all the electrons."}, "notes": ["Sites are numbered by element in the order of the structure's list, and are given only where an element's atoms differ by 0.05 e or more.", "A Bader charge is not an oxidation state: in a salt it's usually smaller, and in an alloy it also counts how the atoms share the space.", "Our own script averages the atoms' charges, and gives any maximum of the density on a bond between two like atoms of a non-metal or metalloid to those atoms.", "The remaining notes are on the crystal's structure and ground state.", "In our tests on ten oxides and oxychlorides of divalent Cu, the gap in r²SCAN with a U missed measured ones by 0.4 eV on average, and was from 1.0 too narrow to 0.4 too wide.", "r²SCAN+U can choose the wrong magnetic order, or give one to a crystal that really has none.", "Where Cu is beyond divalent, the gap and the moments can be false: r²SCAN with a U gave both to LaCuO₃, whose films are paramagnetic metals (Wang et al., arXiv:2504.07369, 2025)."], "values": {"mean_charges_e": {"Cu": 1.28, "Fe": 1.99, "P": 3.88, "O": -1.42}, "charges_of_unlike_sites_e": {"O1": -1.16, "O2": -1.11, "O3": -1.22, "O4": -1.46, "O5": -1.51, "O6": -1.5, "O7": -1.45, "O8": -1.51, "O9": -1.5}, "mean_basin_volumes_Å3": {"Cu": 10.6, "Fe": 7.6, "P": 2.8, "O": 13.9}}, "structure": {"cell": {"a": 15.983, "b": 5.965, "c": 9.584, "beta": 114.37}, "sites": [["Cu", "4i", 0.0306, 0, 0.817], ["Cu", "4i", 0.1301, 0, 0.1334], ["Cu", "8j", 0.1144, 0.2446, 0.4464], ["Fe", "4e", 0.25, 0.25, 0], ["P", "4i", 0.2701, 0, 0.7222], ["P", "4i", 0.4173, 0, 0.2922], ["O", "2a", 0, 0, 0], ["O", "4i", 0.1013, 0, 0.3071], ["O", "4i", 0.1603, 0, 0.9491], ["O", "4i", 0.1696, 0, 0.6011], ["O", "4i", 0.3393, 0, 0.6511], ["O", "4i", 0.3401, 0, 0.1251], ["O", "4i", 0.3741, 0, 0.4121], ["O", "8j", 0.0266, 0.2862, 0.6854], ["O", "8j", 0.2163, 0.2897, 0.1777]], "relaxed_in": "r²SCAN+U (U = 3 eV on Cu and 2.5 eV on Fe)", "starting_structure": "a calculated one from the Materials Project"}, "ground_state": {"method": "r²SCAN+U", "program": "our DFT code", "energy_above_hull_meV_per_atom": 16, "magnetic_order": "antiferromagnetic"}, "notes_on_the_results": {"notes": ["The basins leave out 3% of the cell, where the density is under 0.001 electrons per bohr³."]}, "run_times": {"this_property": ["Our DFT code, r²SCAN+U single point with Bader charges (70 atoms, 54 k-points, spin-polarised): 5.0 min on 16 vCPUs (AMD EPYC)."]}}